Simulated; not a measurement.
{"formula": "Ti2O2F3", "space_group": "Cc", "property": "refractive index and optical absorption", "method": {"name": "r²SCAN+U by independent particles, moved to HSE06's gap, without excitons, local fields, phonons or spin–orbit coupling", "program": "dft", "known_error": "We have no test on magnets, and in our tests on 54 other crystals with direct gaps over 1.2 eV, it missed the refractive index measured below the gap by 3% on average."}, "notes": ["Those differ slightly, which adds to the error of any difference between the runs, and can by itself fail a check.", "In a magnet one shift for all transitions is crude, and those within an ion's own shell, which colour many such crystals, are missing.", "HSE06 can hold up moments and open a false gap in a compound that is really a metal, as many with one d electron or a mixed valence are.", "The onsets share the error of HSE06's gap. In our tests on seven magnetic oxides of Ti or V, HSE06's gap was 0.9 to 2.2 eV wider than the measured one.", "Coordinates of k are in the reciprocal axes of the conventional cell.", "The remaining notes are on the crystal's structure and ground state.", "In our tests on five chlorides and bromides, the gap in r²SCAN with a U was up to 1.5 eV too narrow. We have tested no fluoride, whose gap may be several eV too narrow.", "r²SCAN+U can choose the wrong magnetic order, or give one to a crystal that really has none.", "A U can give moments to a compound with one d electron that really has none, as it does the metal SrVO₃, and VO₂, whose ions really pair.", "With a U, an order of the d orbitals can distort a crystal far more than it really does."], "caution": "The crystal's structure or ground state is in some doubt; see the notes after the results.", "structure": {"cell": {"a": 12.618, "b": 4.791, "c": 5.479, "beta": 103.46}, "sites": [["Ti", "4a", 0, 0.2353, 0], ["Ti", "4a", 0.1934, 0.2601, 0.4136], ["O", "4a", 0.0426, 0.0611, 0.3215], ["O", "4a", 0.1334, 0.4304, 0.0664], ["F", "4a", 0.2403, 0.0659, 0.7466], ["F", "4a", 0.3487, 0.3889, 0.4541], ["F", "4a", 0.447, 0.0558, 0.188]], "relaxed_in": "r²SCAN+U (U = 1.4 eV on Ti)", "starting_structure": "a guess, made by putting other elements into another crystal's structure, and relaxing or resizing it with learned potentials"}, "values": {"refractive_index_at_long_wavelengths": 2.09, "electronic_permittivity": 4.39, "refractive_index_at_589_nm": 2.23, "refractive_index_at_589_nm_by_polarisation": {"at 4° from a": 2.1, "along b": 2.09, "nearly perpendicular to the ab plane": 2.42}, "birefringence_at_long_wavelengths": 0.29, "birefringence_at_589_nm": 0.329, "abbe_number": null, "onset_of_direct_absorption_at_1_per_μm_eV": 1.65, "onset_above_band_gap_eV": 0.24, "onset_of_direct_absorption_at_10_per_μm_eV": 1.79, "direct_absorption_at_589_nm_per_μm": 11, "efficiency_of_an_ideal_solar_cell_0.5_μm_thick_by_direct_absorption_percent": 25.3}, "ground_state": {"method": "r²SCAN+U", "program": "dft", "energy_above_hull_meV_per_atom": 15, "magnetic_order": "ferromagnetic", "kind_of_order_is_decided_in_this_method": false}, "notes_on_the_results": {"notes": ["Every transition is moved up by 0.73 eV, which makes the least direct gap 1.49 eV, as in HSE06. The band gap in HSE06 is 1.40 eV, and without phonons nothing is absorbed between the two.", "The transition across r²SCAN+U's least direct gap, at the zone-boundary point k = (1, 0, 0), is weak: its Kane energy 2|p|²/m is 0.02 eV, as a mean over polarisations. No transition at that point up to 3.0 eV higher has a mean Kane energy of 1 eV.", "Some polarisation reaches 1 per μm at 1.57 eV, and at 1.72 eV all of them do, a spread of 0.15 eV. The first polarisation lies at 36° from c and the last along b, 90° apart.", "Up to 8 eV, the mean ε₂, smoothed by 0.1 eV, has peaks of 2.8 at 1.8 eV, 1.1 at 4.2 eV and 4.1 at 6.6 eV.", "Light of 589 nm lies above the direct gap, so the index there is the real part of a complex one, which we haven't tested and which can change fast with the wavelength. The mean index doesn't rise from 656 nm to 486, where it is 2.08 and 1.66, so it has no Abbe number.", "The mean indices, the absorption, its onsets and the efficiency are from n and k averaged over the three principal polarisations, whose permittivities are the eigenvalues of the complex tensor. The electronic permittivity is the mean of those eigenvalues in the static limit, and so needn't be the mean index squared. At 589 nm the three polarisations have indices of 2.09, 2.11 and 2.48, and coefficients 4πk/λ of 1.8, 4.8 and 26 per μm. The principal polarisations aren't all linear here, so their indices differ from those of linear ones, which give the birefringence. The onsets that are given for single polarisations are for linear ones, which needn't be these. Where the polarisations differ much, a real film or powder can be far from their mean, depending on its grains' size and orientation.", "Sunlight (AM1.5G) offers 32.8 mA/cm² above the band gap of 1.40 eV, of which a film 500 nm thick on a mirror, with no reflection at its front, absorbs 25.1 by direct transitions. With only the radiative loss of a perfect absorber with that gap, a film's efficiency would be 25.3%.", "The remaining notes are on the crystal's structure and ground state.", "The crystal's relaxation began in space group P-1 with 14 atoms in the primitive cell, and didn't keep that symmetry.", "The magnetic order is undecided, since the lowest states are too close to rank with confidence."]}, "run_times": {"this_property": ["HSE06 single point with band energies (14 atoms, 48 k-points, bands at 6 k-points, spin-polarised): 90 s on 16 vCPUs (Intel Xeon).", "PBEsol+U single point (14 atoms, 15 k-points, spin-polarised): 18 s on 4 vCPUs (Intel Xeon).", "PBEsol+U single point (14 atoms, 15 k-points, spin-polarised): 9 s on 16 vCPUs (Intel Xeon).", "PBEsol+U search for the lowest filling of the orbitals (14 atoms, 15 k-points, spin-polarised, light settings): 57 s on 4 vCPUs (Intel Xeon).", "HSE06 single point with band energies (14 atoms, 48 k-points, bands at 6 k-points, spin-polarised): 8.4 min on 16 vCPUs (Intel Xeon).", "r²SCAN+U single point with independent-particle optics, 2 runs (14 atoms, 240 k-points, spin-polarised): 56 s (1 k-point for the optics, 38 empty bands) and 5.3 min (58 empty bands, k·p interpolation between the k-points) on 16 vCPUs (Intel Xeon).", "Together these used 4.4 vCPU-hours."]}}